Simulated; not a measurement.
{"formula": "Sr2AlTe4", "space_group": "P2_1/m", "property": "relaxed structure and formation energy", "method": {"name": "r²SCAN+rVV10", "program": "dft"}, "notes": ["A learned potential took the relaxation's first steps, and DFT finished it. No distortion of lower symmetry was looked for, except any that an order of spins or orbitals brings, so the crystal may be unstable against one.", "The values with spin–orbit coupling rest on a further run, with no atom moved. All the others leave it out.", "The hull is built from a list of measured and predicted phases of these elements, in the same method. Most of those were relaxed by a learned potential and then loosely by DFT, which in a few left the potential's cell as it was.", "The states at the Fermi level are averaged over about 0.1 eV.", "A label such as Sr1 counts that element's sites, in the structure's order.", "The formation energy is relative to fcc Sr (ferromagnetic in r²SCAN+rVV10, unlike the real metal; the moments lower that metal by about 8 meV per Sr atom), fcc Al and trigonal Te.", "Our list of phases has no other structure of this formula, so none was compared."], "values": {"formation_energy_eV_per_atom": -1.316, "energy_above_hull_meV_per_atom": 58, "cohesive_energy_eV_per_atom": 3.84, "band_gap_eV": 0.0, "states_at_fermi_level_per_eV_per_atom": 0.06, "unenhanced_sommerfeld_coefficient_mJ_per_K2_per_mol_of_atoms": 0.14, "density_g_per_cm3": 5.08, "volume_Å3_per_atom": 33.29, "magnetic_order": "none", "formation_energy_with_spin_orbit_eV_per_atom": -1.309, "band_gap_with_spin_orbit_eV": 0.0, "states_at_fermi_level_with_spin_orbit_per_eV_per_atom": 0.06, "dimensions_of_bonding": 3, "is_polar": false, "nearest_neighbours_Å": {"Al–Te": 2.56, "Sr–Te": 3.35}, "neighbours": {"Sr1": "8 Te at 3.36 to 3.50 Å", "Sr2": "8 Te at 3.35 to 3.53 Å", "Al": "4 Te (1 at 2.56, 1 at 2.57 and 2 at 2.65 Å) [AlTe₄, with angles of 80, 110, 111 and 125°]", "Te1": "1 Al at 2.56 Å and 4 Sr (2 at 3.40 and 2 at 3.53 Å)", "Te2": "1 Al at 2.57 Å and 4 Sr (1 at 3.35, 1 at 3.36 and 2 at 3.50 Å)", "Te3": "1 Al at 2.65 Å, 1 Te at 3.19 Å and 4 Sr (2 at 3.46, 1 at 3.47 and 1 at 3.48 Å)"}, "shortest_distances_of_other_pairs_Å": {"Sr–Al": 3.69}, "lowest_mixture_of_other_formulas": [{"formula": "SrAl2Te4", "space_group": "P4/nbm", "share_of_atoms": 0.5, "formation_energy_eV_per_atom": -1.0, "structure_is_by_analogy": true}, {"formula": "SrTe", "space_group": "Fm-3m", "share_of_atoms": 0.429, "formation_energy_eV_per_atom": -2.04, "structure_is_from": "the Materials Project"}, {"formula": "Te", "share_of_atoms": 0.071}], "energy_above_that_mixture_meV_per_atom": 58}, "structure": {"cell": {"a": 7.944, "b": 6.603, "c": 9.298, "beta": 107.1}, "sites": [["Sr", "2e", 0.2338, 0.25, 0.4349], ["Sr", "2e", 0.2471, 0.25, 0.9356], ["Al", "2e", 0.7607, 0.25, 0.8147], ["Te", "2e", 0.9155, 0.25, 0.0982], ["Te", "2e", 0.9199, 0.25, 0.611], ["Te", "4f", 0.4942, 0.5081, 0.7444]], "relaxed_in": "r²SCAN+rVV10", "before_relaxation": {"source": "a calculated one from the Alexandria database", "space_group": "P2_1/m", "cell": {"a": 8.031, "b": 6.659, "c": 9.433, "beta": 107.17}, "sites": [["Sr", "2e", 0.2366, 0.25, 0.4354], ["Sr", "2e", 0.2458, 0.25, 0.9355], ["Al", "2e", 0.7631, 0.25, 0.8156], ["Te", "2e", 0.9169, 0.25, 0.0979], ["Te", "2e", 0.9205, 0.25, 0.6119], ["Te", "4f", 0.496, 0.5076, 0.7453]]}}, "notes_on_the_results": {"notes": ["Through its 8 Te, Sr1 shares faces with 2 Sr, edges with 6 Sr and 3 Al, and corners with 6 Sr and 2 Al. Through its 8 Te, Sr2 shares faces with 2 Sr, edges with 6 Sr and 4 Al, and corners with 6 Sr. Through its 4 Te, Al shares edges with 7 Sr, and corners with 2 Sr.", "No moments survive from a start with parallel spins."], "on_the_method": {"known_error": "On compounds with a large volume per atom in our tests, it missed measured formation enthalpies by 0.06 eV per atom and volumes by 1.7% on average. Its competing phases and elements may have used any of our builds. Put on one zero, their energies agreed within 0.13 meV per atom in nine of ten, but about one magnetic run in fifty ended in another state."}}, "run_times": {"relaxation_and_ground_state": ["The learned potential PET-MAD, first guess at the structure, which DFT may not use (14 atoms): 16 s on 4 vCPUs (AMD EPYC).", "r²SCAN+rVV10 single point (14 atoms, 24 k-points, spin-polarised): 16 s on 4 vCPUs (Intel Xeon).", "r²SCAN+rVV10 single point, 3 runs (14 atoms): from 6 s (72 k-points, light settings) to 22 s (200 k-points) on 16 vCPUs (Intel Xeon), summing to 42 s.", "r²SCAN+rVV10 relaxation (14 atoms, 90 k-points, 6 steps): 21 s on 16 vCPUs (Intel Xeon).", "r²SCAN+rVV10 single point with band energies (14 atoms, 100 k-points, bands at 165 k-points): 46 s on 16 vCPUs (Intel Xeon).", "r²SCAN+rVV10 single point with density of states (14 atoms, 48 k-points, 384-point k-mesh for the density of states): 17 s on 16 vCPUs (Intel Xeon).", "r²SCAN+rVV10+SOC single point with density of states (14 atoms, 48 k-points, 384-point k-mesh for the density of states): 2.1 min on 16 vCPUs (Intel Xeon).", "Together these used 70 vCPU-minutes."]}}